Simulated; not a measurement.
{"formula": "ScHfAu2", "space_group": "P4/mmm", "property": "optical response and colour of a metal", "method": {"name": "r²SCAN", "program": "dft", "known_error": "In our tests on 21 metals, its reflectance near 633 nm missed the measured one by 4 percentage points in the median, but by 19 to 28 in copper, TiN and AuAl₂, and in an earlier test by 38 in VN."}, "notes": ["The spectrum is that of independent particles, without local fields or spin–orbit coupling. The free electrons' damping isn't calculated, but taken as 0.1 eV. The transitions between bands are smeared by 0.1 eV, and their lifetimes, which would smooth peaks and dips, are left out.", "A reflectance is a flat surface's at normal incidence, and the colour is that of its mirror reflection in daylight. They and ε are means over polarisations. The film is free-standing and has that mean ε, and the sunlight is AM1.5G. The sphere is far smaller than the wavelength, and a value for a range is a mean over photon energy. The dip is the lowest clear local minimum from 390 to 750 nm, and its place is only rough.", "r²SCAN puts the filled d bands of Au too high, so any transitions from them begin too low, in a true metal by some tenths of an eV.", "The lowest plasmon is taken as the first energy at which ε₁ rises through zero with an ε₂ under 2, or under 5 if that zero is sharp. The strongest peak of energy loss can lie far higher. Over 8 eV ε₁ often grazes zero, so the plasmon can be many eV wide, and another zero could have counted. Its energy hasn't been tested against measurement."], "values": {"unscreened_plasma_energy_of_free_electrons_eV": 5.16, "least_unscreened_plasma_energy_over_polarisations_eV": 4.93, "polarisation_of_plasmon_and_onset": "along c", "lowest_plasmon_eV": 12.55, "interband_onset_eV": null, "reflectance_percent": {"450 nm": 30, "550 nm": 38, "633 nm": 49, "650 nm": 50}, "permittivity_at_633_nm": {"ε1": -3.1, "ε2": 8.8}, "dip_in_reflectance": {"wavelength_nm": 390, "reflectance_percent": 29}, "interband_ε2": {"0.5 eV": 67, "0.75 eV": 40, "1 eV": 17, "1.25 eV": 11, "1.5 eV": 9.9, "2 eV": 8.2, "3 eV": 7.0, "5 eV": 8.3}, "plasmonic_quality_−ε1/ε2_at_633_nm": 0.35, "colour_CIELAB": {"L*": 69, "a*": 7, "b*": 12, "C*": 14}, "sunlight_absorbed_by_an_opaque_piece_percent": 43, "daylight_through_a_10_nm_film_percent": 49, "width_of_hyperbolic_range_eV": 0.0, "absorption_of_a_small_sphere_in_water_um2_per_um3": {"400 to 700 nm": 25, "700 to 1350 nm": 8.6}, "mean_interband_ε2_from_800_to_2500_nm": 25}, "structure": {"cell": {"a": 4.819, "c": 3.34}, "sites": [["Sc", "1a", 0, 0, 0], ["Hf", "1c", 0.5, 0.5, 0], ["Au", "2e", 0, 0.5, 0.5]], "relaxed_in": "r²SCAN", "starting_structure": "a calculated one from the Alexandria database"}, "ground_state": {"method": "r²SCAN", "program": "dft", "energy_above_hull_meV_per_atom": 83, "magnetic_order": "none"}, "notes_on_the_results": {"notes": ["The free electrons' plasma energy is 5.16 eV (4.9 across c and 5.6 along c). The plasmon is given for light polarised along c, where the crystal conducts best. That polarisation's ε₁ first rises through zero at 2.32 eV, but with an ε₂ of 7.0 that is too damped to count as a plasmon. The lowest zero that is sharp, or has little loss, is the plasmon at 12.55 eV.", "Up to 8 eV, the mean ε₂ of the transitions between bands has a local peak of 12 at 5.8 eV. For light polarised along c, the ε₂ of the transitions between bands is already over 1 at 0.3 eV, the lowest energy that is looked at, so no onset is given. A clear window, in which it stays under 1 just above the plasmon, is looked for only where the plasmon lies under 5 eV.", "Between 0.5 and 5 eV, a small sphere of it in water absorbs with its most prominent peak at 2.25 eV, where its cross-section for each volume is 29 μm² per μm³ and ε is −0.63 + 7.1i. By 5 eV that cross-section has risen further, to 38. The sphere's plasmon needs ε₁ near −3.5 and a small ε₂.", "From 5.88 eV to 6.05 eV, ε₁ is negative for one polarisation and positive for another. But to count as hyperbolic it has to be larger in size than ε₂ in both, and no such range is 0.05 eV wide. Within that stretch it comes nearest at 5.98 eV, where ε is 0.83 + 12i across c and −0.76 + 12i along c."]}, "run_times": {"this_property": ["r²SCAN single point with independent-particle optics (4 atoms, 784 k-points, 392-point k-mesh for the optics, 73 bands, k·p interpolation between the k-points): 46 s on 4 vCPUs (Intel Xeon)."]}}